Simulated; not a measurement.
{"formula": "HfTiAs", "space_group": "I4/mmm", "property": "optical response and colour of a metal", "method": {"name": "r²SCAN", "program": "dft", "known_error": "In our tests on 21 metals, its reflectance near 633 nm missed the measured one by 4 percentage points in the median, but by 19 to 28 in copper, TiN and AuAl₂, and in an earlier test by 38 in VN."}, "notes": ["The spectrum is that of independent particles, without local fields or spin–orbit coupling. The free electrons' damping isn't calculated, but taken as 0.1 eV. The transitions between bands are smeared by 0.1 eV, and their lifetimes, which would smooth peaks and dips, are left out.", "A reflectance is a flat surface's at normal incidence, and the colour is that of its mirror reflection in daylight. They and ε are means over polarisations. The film is free-standing and has that mean ε, and the sunlight is AM1.5G. The sphere is far smaller than the wavelength, and a value for a range is a mean over photon energy.", "The lowest plasmon is taken as the first energy at which ε₁ rises through zero with an ε₂ under 2, or under 5 if that zero is sharp. The strongest peak of energy loss can lie far higher. Over 8 eV ε₁ often grazes zero, so the plasmon can be many eV wide, and another zero could have counted. Its energy hasn't been tested against measurement."], "caution": "The crystal's structure or ground state is in some doubt; see the notes after the results.", "values": {"unscreened_plasma_energy_of_free_electrons_eV": 3.81, "least_unscreened_plasma_energy_over_polarisations_eV": 2.19, "polarisation_of_plasmon_and_onset": "across c", "lowest_plasmon_eV": 19.48, "interband_onset_eV": null, "reflectance_percent": {"450 nm": 48, "550 nm": 49, "633 nm": 54, "650 nm": 55}, "permittivity_at_633_nm": {"ε1": -1.1, "ε2": 19}, "interband_ε2": {"0.5 eV": 46, "0.75 eV": 30, "1 eV": 28, "1.25 eV": 29, "1.5 eV": 26, "2 eV": 18, "3 eV": 14, "5 eV": 11}, "plasmonic_quality_−ε1/ε2_at_633_nm": 0.06, "colour_CIELAB": {"L*": 76, "a*": 2, "b*": 1, "C*": 3}, "sunlight_absorbed_by_an_opaque_piece_percent": 44, "daylight_through_a_10_nm_film_percent": 26, "width_of_hyperbolic_range_eV": 0.0, "absorption_of_a_small_sphere_in_water_um2_per_um3": {"400 to 700 nm": 15, "700 to 1350 nm": 5.2}, "mean_interband_ε2_from_800_to_2500_nm": 30}, "structure": {"cell": {"a": 3.746, "c": 14.742}, "sites": [["Hf", "4e", 0, 0, 0.1799], ["Ti", "4c", 0, 0.5, 0], ["As", "4e", 0, 0, 0.3696]], "relaxed_in": "r²SCAN", "starting_structure": "a calculated one from the Open Quantum Materials Database"}, "ground_state": {"method": "r²SCAN", "program": "dft", "energy_above_hull_meV_per_atom": 6, "magnetic_order": "none"}, "notes_on_the_results": {"notes": ["The free electrons' plasma energy is 3.81 eV (4.4 across c and 2.2 along c). The plasmon is given for light polarised across c, where the crystal conducts best. That polarisation's ε₁ first rises through zero at 1.25 eV, but with an ε₂ of 24 that is too damped to count as a plasmon. The lowest zero that is sharp, or has little loss, is the plasmon at 19.48 eV.", "For light polarised across c, the ε₂ of the transitions between bands is already over 1 at 0.3 eV, the lowest energy that is looked at, so no onset is given. A clear window, in which it stays under 1 just above the plasmon, is looked for only where the plasmon lies under 5 eV.", "At 633 nm, by axis, ε is 0.12 + 18i across c and −3.5 + 22i along c. Depending on the polarisation, it reflects 52% across c and 58% along c, a contrast of 6 points.", "The absorption of a small sphere of it in water has no strong, clear peak between 0.5 and 5 eV, but rises to 41 μm² per μm³ by 5 eV. The sphere's plasmon needs ε₁ near −3.5 and a small ε₂.", "From 0.3 eV, the lowest energy that is looked at, to 1.25 eV, ε₁ is negative for one polarisation and positive for another, and that is the widest of several such stretches. But to count as hyperbolic it has to be larger in size than ε₂ in both, and no such range is 0.05 eV wide. Within that stretch it comes nearest at 0.83 eV, where ε is −14 + 28i across c and 16 + 34i along c.", "The remaining notes are on the crystal's structure and ground state.", "The crystal lies 6 meV per atom above another structure of this formula, one from OQMD in space group Pnma."]}, "run_times": {"this_property": ["r²SCAN single point with independent-particle optics (6 atoms, 512 k-points, 106 bands, k·p interpolation between the k-points): 54 s on 4 vCPUs (AMD EPYC)."]}}